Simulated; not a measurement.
{"formula": "IrS2", "space_group": "Pnma", "property": "relaxed structure and ground state", "method": {"name": "PBEsol", "program": "dft", "in_general": "The crystal is relaxed with density functional theory in a plane-wave PAW code, using PBEsol, a GGA functional, with spin. DFT starts from a learned potential's guess (PET-MAD or PET-OMat) where that lies near the starting structure, and from the starting structure too where the guess goes far. A few collinear magnetic orders are tried wherever a moment survives, and the relaxation keeps the starting symmetry unless such an order lowers it. All this is at 0 K, for perfectly ordered crystals, without zero-point energy, spin–orbit coupling, a Hubbard U or long-range dispersion forces."}, "structure": {"cell": {"a": 19.717, "b": 3.575, "c": 5.603}, "sites": [["Ir", "4c", 0.0777, 0.25, 0.0742], ["Ir", "4c", 0.304, 0.25, 0.063], ["S", "4c", 0.123, 0.25, 0.4569], ["S", "4c", 0.263, 0.25, 0.6822], ["S", "4c", 0.3591, 0.25, 0.4391], ["S", "4c", 0.4913, 0.25, 0.7243]], "relaxed_in": "PBEsol", "starting_structure": "a measured one from the Crystallography Open Database", "before_relaxation": {"space_group": "Pnma", "cell": {"a": 19.791, "b": 3.567, "c": 5.624}, "sites": [["Ir", "4c", 0.0769, 0.25, 0.076], ["Ir", "4c", 0.3038, 0.25, 0.0599], ["S", "4c", 0.1247, 0.25, 0.4531], ["S", "4c", 0.2631, 0.25, 0.672], ["S", "4c", 0.3585, 0.25, 0.4388], ["S", "4c", 0.4908, 0.25, 0.727]]}}, "values": {"volume_Å3_per_atom": 16.46, "density_g_per_cm3": 8.62, "formation_energy_eV_per_atom": -0.508, "band_gap_eV": 0.5, "least_direct_gap_eV": 0.61, "magnetic_order": "none"}, "measured": ["Measured at an unlisted temperature: a = 19.791 Å, b = 3.567 Å and c = 5.624 Å (Jobic et al., Journal of Solid State Chemistry 89, 315, 1990; COD 1538595). The relaxed volume is 0.5% smaller. In the measured cell, the relaxed fractional coordinates put every atom within 0.06 Å of its measured place."], "notes_on_the_results": {"notes": ["Relaxed IrS₂: space group Pnma, 24 atoms in the primitive cell, 16.46 Å³ per atom, 8.62 g/cm³", "Neighbours: Ir1 has 6 S at 2.31 to 2.40 Å [IrS₆ octahedron, angles 81 to 102°]. Ir2 has 6 S (1 at 2.28, 2 at 2.32 and 3 at 2.37 Å) [IrS₆ octahedron, angles 81 to 101°]. S1 has 3 Ir (1 at 2.32 and 2 at 2.37 Å). S2 has 3 Ir (1 at 2.28 and 2 at 2.32 Å) and 1 S at 2.34 Å. S3 has 3 Ir (2 at 2.31 and 1 at 2.37 Å) and 1 S at 2.34 Å. S4 has 3 Ir (1 at 2.39 and 2 at 2.40 Å). The shortest Ir–Ir distance is 3.58 Å.", "Formation energy: −0.508 eV per atom, from fcc Ir (space group Fm-3m) and orthorhombic S₈ (space group Fddd).", "Magnetism: no moments survive from a start with parallel spins.", "Band gap (PBEsol): 0.50 eV, indirect, from a point near k = (0.08, 0.15, 0.15) to a point near k = (0, 0, 0.14). At their nearest, the two edges' k-points lie 0.27 Å⁻¹ apart. The least direct gap is 0.61 eV, at a point near k = (0, 0, 0.11). Here k is in the reciprocal axes of the conventional cell."]}, "run_times": {"this_calculation": ["PBEsol single point, 3 runs (24 atoms): from 28 s (96 k-points) to 40 s (24 k-points, spin-polarised) on 4 vCPUs (Intel Xeon), summing to 97 s.", "PBEsol relaxation (24 atoms, 48 k-points, 8 steps): 39 s on 16 vCPUs (AMD EPYC).", "PBEsol single point with band energies (24 atoms, 60 k-points, bands at 83 k-points): 12 s on 16 vCPUs (AMD EPYC).", "PBEsol single point with band energies, 2 runs (24 atoms, 60 k-points): 25 s (bands at 23 k-points) and 25 s (bands at 15 k-points) on 4 vCPUs (Intel Xeon).", "Together these used 23 vCPU-minutes."]}}